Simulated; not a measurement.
{"formula": "MnNiZn2", "space_group": "Fm-3m", "property": "plasma frequency and Fermi velocity", "method": {"name": "r²SCAN", "program": "The DFT code and BoltzTraP2 26.3.1", "known_error": "In our tests on 28 metals, its plasma frequencies missed the measured ones by 13% in the median and were mostly too high, most of all in the magnets Fe and FeSn, at 1.7 and 2.6 times the measured."}, "notes": ["BoltzTraP2 interpolated the bands from 145 irreducible k-points. The sums over the Fermi surface are at 300 K, without spin–orbit coupling. The plasma frequency is Drude's, unscreened. All electrons are taken to have one mean free path λ, which isn't calculated. Correlations that make electrons heavier are left out.", "These are the figures of the magnetic order that is given, and can change much with that order.", "The remaining notes are on the crystal's structure and ground state.", "r²SCAN can give a metal moments that are too large, or that the real one lacks, and can choose the wrong order."], "values": {"plasma_frequency_eV": 6.57, "rms_fermi_velocity_1e5_m_per_s": 7.65, "resistivity_times_mean_free_path_1e-16_ohm_m2": 9.13, "spin_polarisation_of_current_percent": 54}, "structure": {"cell": {"a": 5.876}, "sites": [["Mn", "4a", 0, 0, 0], ["Ni", "4b", 0.5, 0.5, 0.5], ["Zn", "8c", 0.25, 0.25, 0.25]], "relaxed_in": "r²SCAN", "starting_structure": "a calculated one from the Open Quantum Materials Database"}, "ground_state": {"method": "r²SCAN", "program": "dft", "energy_above_hull_meV_per_atom": 24, "magnetic_order": "ferromagnetic"}, "notes_on_the_results": {"notes": ["The mean plasma frequency is 5.77 eV for the majority spin and 3.14 eV for the minority spin, which add in squares. In these sums the two spins have 0.18 and 0.17 states per eV and atom, with root-mean-square velocities of 9.40 and 5.23 × 10⁵ m/s. With one relaxation time, the current's spin polarisation is 54%, in favour of the majority spin."]}, "run_times": {"this_property": ["r²SCAN single point with band energies, 3 runs (4 atoms, 16×16×16 k-mesh, spin-polarised): from 13 s (bands at 56 k-points) to 21 s (bands at 320 k-points) on 4 vCPUs (Intel Xeon), summing to 47 s.", "BoltzTraP2, band interpolation and Boltzmann transport, 2 runs (4 atoms, 7 bands): 18 s (145 irreducible k-points) and 19 s (56 irreducible k-points) on 4 vCPUs (AMD EPYC).", "Together these used 5.6 vCPU-minutes."]}}